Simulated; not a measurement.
{"formula": "TiCo6Sn6", "space_group": "P6/mmm", "property": "magnetic ground state among collinear orders", "method": {"name": "r²SCAN", "program": "dft", "known_error": "On metals of V to Ni other than oxides and halides in our tests, it told rightly whether a magnet has a net moment or is an antiferromagnet in 82 of 96, made strong magnets' net moments 14% too large on average, and gave moments to 13 of 22 that have no magnetic order. Its competing phases and elements may have used any of our builds. Put on one zero, their energies agreed within 0.13 meV per atom in nine of ten, but about one magnetic run in fifty ended in another state."}, "notes": ["The moments are spins alone, and a site's is that within a sphere whose radius is about 0.4 of its atom's shortest bond.", "A label such as Sn1 counts that element's sites, in the structure's order.", "The values with spin–orbit coupling rest on a further run, with no atom moved and the spins started along c. All the others leave it out.", "r²SCAN puts the magnetic metals Cr, Fe and Co too low in energy beside many of their compounds, so one that has been made can seem unstable, most of all where that element is among its competing phases. r²SCAN puts grey tin, the reference for Sn, about 0.1 eV per atom too far below white tin, the metal (against the real difference in Mehl et al., arXiv:2010.07168). So a metal's formation energy can be about 0.1 eV too high for each Sn atom, as our fit to measured intermetallics also finds, with a wide scatter. That changes its energy above the hull only where elemental Sn is a competing phase.", "Plain r²SCAN's moments in the antiferromagnetic metals that we tested were about right where the measured ones are large, but 1 to 2 μB too high where those are about 2 μB or less. Plain r²SCAN also gives moments, small or large, to many metals that have no magnetic order."], "caution": "Some of these results are doubtful; see the notes after them.", "values": {"magnetic_order": "antiferromagnetic", "kind_of_order_is_decided_in_this_method": true, "net_moment_μB_per_formula_unit": 0.0, "site_moments_μB": {"Ti": [1.16, -1.16], "Co": [1.33, -1.33], "Sn1": [0.03, -0.03]}, "with_spin_orbit": {"sizes_of_spin_moments_μB": {"Ti": 1.17, "Co": 1.34}}, "without_it_on_the_same_k_points": {"sizes_of_spin_moments_μB": {"Ti": 1.17, "Co": 1.34}}, "list_of_orders": [{"order": "the ground state's order (spins opposed in none of the Co–Co pairs at 2.65 Å, none of the Co–Ti pairs at 3.39 Å and all of the Co–Co pairs at 4.32 Å)", "energy_meV_per_magnetic_atom": -24}, {"order": "parallel spins", "energy_meV_per_magnetic_atom": 0}, {"order": "spins opposed in 1/3 of the Co–Co pairs at 2.65 Å, 1/3 of the Co–Ti pairs at 3.39 Å and 2/3 of the Co–Co pairs at 4.32 Å", "energy_meV_per_magnetic_atom": 5.5}]}, "structure": {"cell": {"a": 5.3, "c": 8.545}, "sites": [["Ti", "1a", 0, 0, 0], ["Co", "6i", 0.5, 0, 0.2479], ["Sn", "2c", "1/3", "2/3", 0], ["Sn", "2d", "1/3", "2/3", 0.5], ["Sn", "2e", 0, 0, 0.3272]], "relaxed_in": "r²SCAN", "starting_structure": "a guess, made by putting other elements into a known structure and scaling its cell"}, "ground_state": {"method": "r²SCAN", "program": "dft", "energy_above_hull_meV_per_atom": 159}, "notes_on_the_results": {"notes": ["By their coarse meshes of k-points, the list's energies can be several meV off.", "Spins are parallel out to 4.24 Å, and opposed in all of the Co–Co pairs at 4.31 Å and in none at 4.59 Å. The spins form (001) layers 2.1 to 4.3 Å apart, three up and three down.", "This is the lowest state found from 18 collinear starts. The list's distances and energies, per Ti or Co atom, are from rougher runs with fewer k-points, on the structure relaxed from parallel spins. With the two compared states relaxed and with the full k-points, this state lies 23 meV per Ti or Co atom below parallel spins. The list leaves out further states, from +5.7 up."]}}